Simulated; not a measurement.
{"formula": "Ba2PtO4", "space_group": "I4_1/acd", "property": "Bader charges", "method": {"name": "r²SCAN, with Bader's analysis of the density", "program": "our DFT code", "known_error": "In our tests on over 100 crystals, our DFT code's and VASP's mean charges of an element differed by 0.01 e in the median, and by about 0.3 e at most, in perchlorates, where our DFT code's match a calculation with all the electrons."}, "notes": ["Sites are numbered by element in the order of the structure's list, and are given only where an element's atoms differ by 0.05 e or more.", "A Bader charge is not an oxidation state: in a salt it's usually smaller, and in an alloy it also counts how the atoms share the space.", "Our own script averages the atoms' charges, and gives any maximum of the density on a bond between two like atoms of a non-metal or metalloid to those atoms.", "The values leave out spin–orbit coupling.", "The remaining notes are on the crystal's structure and ground state.", "The ground state's two gaps alone don't show whether spin–orbit coupling has inverted the bands."], "caution": "The crystal's structure or ground state is in some doubt; see the notes after the results.", "structure": {"origin_choice": 2, "cell": {"a": 5.681, "c": 27.243}, "sites": [["Ba", "16d", 0, 0.25, 0.0509], ["Pt", "8a", 0, 0.25, 0.375], ["O", "16d", 0, 0.25, 0.2988], ["O", "16f", 0.2029, 0.4529, 0.125]], "relaxed_in": "r²SCAN", "starting_structure": "a calculated one from the Alexandria database"}, "values": {"mean_charges_e": {"Ba": 1.55, "Pt": 1.53, "O": -1.16}, "charges_of_unlike_sites_e": {"O1": -1.24, "O2": -1.07}, "mean_basin_volumes_Å3": {"Ba": 23.0, "Pt": 12.5, "O": 12.9}}, "ground_state": {"method": "r²SCAN", "program": "our DFT code", "energy_above_hull_meV_per_atom": 42, "magnetic_order": "none"}, "notes_on_the_results": {"notes": ["The remaining notes are on the crystal's structure and ground state.", "In r²SCAN, a gap as narrow as this crystal's is often half the real one, or less."]}, "run_times": {"this_property": ["Our DFT code, r²SCAN single point with Bader charges (28 atoms, 100 k-points): 29 s on 4 vCPUs (AMD EPYC)."]}}